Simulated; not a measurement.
{"formula": "Au3InSb", "space_group": "Cmcm", "property": "plasma frequency and Fermi velocity", "method": {"name": "r²SCAN", "program": "The DFT code and BoltzTraP2 26.3.1", "known_error": "In our tests on 28 metals, its plasma frequencies missed the measured ones by 13% in the median and were mostly too high, most of all in the magnets Fe and FeSn, at 1.7 and 2.6 times the measured."}, "notes": ["BoltzTraP2 interpolated the bands from 2760 irreducible k-points. The sums over the Fermi surface are at 300 K, without spin–orbit coupling. The plasma frequency is Drude's, unscreened. All electrons are taken to have one mean free path λ, which isn't calculated. Correlations that make electrons heavier are left out."], "values": {"plasma_frequency_eV": 4.66, "rms_fermi_velocity_1e5_m_per_s": 8.44, "resistivity_times_mean_free_path_1e-16_ohm_m2": 19.9, "lowest_plasma_frequency_eV": 3.37, "highest_plasma_frequency_eV": 5.58, "resistivity_times_mean_free_path_along_best_axis_1e-16_ohm_m2": 14.7, "resistivity_times_mean_free_path_along_worst_axis_1e-16_ohm_m2": 35.6}, "structure": {"cell": {"a": 4.26, "b": 15.475, "c": 7.203}, "sites": [["Au", "4c", 0, 0.0467, 0.25], ["Au", "8f", 0, 0.3478, 0.5607], ["In", "4c", 0, 0.2378, 0.25], ["Sb", "4c", 0, 0.4422, 0.25]], "relaxed_in": "r²SCAN", "starting_structure": "a calculated one from the Alexandria database"}, "ground_state": {"method": "r²SCAN", "program": "dft", "energy_above_hull_meV_per_atom": 40, "magnetic_order": "none"}, "notes_on_the_results": {"notes": ["The plasma frequency is 5.58 eV along a, 4.76 along b and 3.37 along c, with a root mean square of 4.66. On their own k-mesh, these sums have 0.28 states per eV and atom at the Fermi level.", "The resistivity times λ is 14.7 × 10⁻¹⁶ Ω m² along a, 18.2 along b and 35.6 along c, with a harmonic mean of 19.9."]}, "run_times": {"this_property": ["r²SCAN single point with band energies, 11 runs (10 atoms, 192 k-points): from 11 s (bands at 80 k-points) to 69 s (bands at 1,020 k-points) on 16 vCPUs (Intel Xeon), summing to 6.0 min.", "BoltzTraP2, band interpolation and Boltzmann transport, 5 runs (10 atoms, 6 bands): from 6 s (80 irreducible k-points) to 42 s (2,760 irreducible k-points) on 4 vCPUs (Intel Xeon), summing to 72 s.", "Together these used 1.7 vCPU-hours."]}}